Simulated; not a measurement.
{"formula": "HfZrO4", "space_group": "P2_1", "property": "point defect", "of": {"defect": "Y on Zr's site"}, "method": {"name": "HSE06 supercell at one k-point, with the atoms relaxed from where r²SCAN left them after a search in PBEsol, and corrected for its size, with r²SCAN's changes of energy in a larger supercell of 192 atoms", "program": "VASP 6.6.1, with our DFT code for the band gap and the permittivities, and pydefect 0.10.1 for the correction", "known_error": "Only two deep acceptors' levels were checked, which were 0.06 and 0.13 eV deeper than measured; it binds localised holes less deeply than our study in r²SCAN, by up to 2 eV in the widest gaps; those tests had no larger supercell and no relaxation in the hybrid. This method failed a later check on impurities of many sorts, though it would have passed without the cases in Ge. It missed 11 of 52 measured levels, and we allowed at most a fifth. With each missed one put at a band edge, it was off by 17% of the gap on average, and a guess of mid-gap by 24%. That leaves out 54 more, which it hadn't settled or hadn't been run for. Of the 33 in hosts other than Ge it missed 2, and was off by 9%, against that guess's 24%."}, "notes": ["Charges from +1 to −1 were calculated, in a supercell of 96 atoms whose images lie 10.5 Å apart. There, at one mean-value k-point, away from Γ, VASP relaxed 26 defect structures with PBEsol, and then, with r²SCAN, the best at each charge that the defect held. A relaxation stops, often at its first step in the second functional, once it is predicted to gain under 4 meV more in the first or 8 meV in the second, and that gain is counted. One that runs out of steps may have up to 50 meV left. The size correction (after Kumagai and Oba) uses a static permittivity of 20 to 26 by axis.", "This Y has no valence electron left to give once the defect's charge is −1, so at +1 the further holes are on the host's atoms. Only the nearest neighbours are listed, so longer bonds may be left out.", "The remaining notes are on the crystal's structure and ground state.", "The gap in r²SCAN is typically 20 to 30% too narrow, by our tests."], "caution": "Some of these results are doubtful; see the notes after them.", "structure": {"cell": {"a": 5.051, "b": 5.078, "c": 5.267, "beta": 90.03}, "sites": [["Hf", "2a", 0.2324, 0, 0.032], ["Zr", "2a", 0.2341, 0.5011, 0.4687], ["O", "2a", 0.0367, 0.2498, 0.7327], ["O", "2a", 0.0386, 0.7501, 0.7709], ["O", "2a", 0.428, 0.1387, 0.3662], ["O", "2a", 0.4338, 0.6433, 0.133]], "relaxed_in": "r²SCAN", "starting_structure": "an ordered model of a disordered alloy, made by putting other elements into a structure from the Materials Project or the Crystallography Open Database and relaxing it with the learned potential PET-OMat"}, "values": {"host_band_gap_eV": 5.74, "stable_charges": [1, -1], "transition_levels": [{"charges": "+1/-1", "above_valence_band_eV": 0.78, "below_conduction_band_eV": 4.96}]}, "ground_state": {"method": "r²SCAN", "program": "our DFT code", "energy_above_hull_meV_per_atom": 19, "magnetic_order": "none"}, "notes_on_the_results": {"notes": ["VASP then relaxed the perfect cell and three of the defect's structures in HSE06, on the same lattice. The perfect cell's atoms moved by up to 0.03 Å, which gained 0.05 eV, and the defect's structures were given the same moves beforehand. The valence-band top is the perfect cell's highest level, moved by r²SCAN's step from its k-point to the true top. The gap of 5.74 eV is HSE06's by our DFT code on r²SCAN's structure, plus the 0.03 eV by which relaxing widened it at the cell's k-point. These values leave out spin–orbit coupling, which narrows the ground state's gap by 0.03 eV.", "With r²SCAN, VASP also relaxed the states that are stable or nearly so in a larger supercell, of 192 atoms whose images lie 14.3 Å apart, and corrected them likewise. That changed their energies by −0.02 eV at +1, 0.00 eV at 0 and −0.01 eV at −1. HSE06 wasn't run in that cell, and its energies at those charges are given the same changes.", "As the Fermi level rises through the gap, the defect's charge goes from +1 to −1. (+1/−1) lies 0.78 eV above the valence-band top and 4.96 eV below the conduction-band bottom. It takes more than one electron at once (negative U), and there the charge 0 lies 0.21 eV higher.", "Counting from the valence-band top, the study from r²SCAN's energies, in HSE06's gap of 5.71 eV on r²SCAN's structure, has (+1/0) unsettled at 0.49 eV; (0/−1) at 0.76 eV. That study's energy at a charge of 0 isn't plain r²SCAN's, whose self-interaction tends to spread a carrier. The trapped hole's energy is taken from its orbital, as calculated in the same structure without that carrier.", "At a charge of −1, it has 7 O at 2.16 to 2.37 Å, where Zr had 7 O at 2.04 to 2.28 Å. At a charge of +1, it has 7 O at 2.12 to 2.37 Å, where Zr had 7 O at 2.04 to 2.28 Å, and lies 0.3 Å off the site, and one O atom has moved 1.0 Å off its site, and two O have formed a bond of 1.48 Å.", "The defect's own relaxation in HSE06 gained 0.04 eV at +1, 0.01 eV at 0 and 0.01 eV at −1. With self-interaction taken out, the study in r²SCAN traps a hole 0.76 eV from the valence-band top, at a charge of 0. Methods can differ by half an eV or more on such a carrier, even on one structure.", "The following capture's numbers are only for information, and aren't settled, since one of its two states isn't counted as stable. At a charge of 0 the defect can capture an electron from the conduction-band bottom, which frees 5.17 eV. The atoms then move, by 3.2 amu^½ Å in mass-weighted distance, and give 1.22 eV to phonons, so the emission peaks at 3.95 eV. Of that relaxation, 0.23 eV is the correction for the cell's size, mostly for the ions' polarisation beyond it. The motion and its forces are only those within the cell. By the forces that set off that motion, the phonons' mean energy is 51 meV, and so the Huang–Rhys factor is 24. That makes the band 0.59 eV wide at half its height in the cold, and 0.68 eV at 300 K. The two states' parabolas cross 3.2 eV up, which is the classical barrier to capture without light. Any error in HSE06's gap passes into these energies. This capture is at the level (0/−1), 0.56 eV above the valence-band top and 5.17 eV below the conduction-band bottom. That isn't among the levels above, since the state at a charge of 0 misses being stable by 0.21 eV where it comes nearest. In that state, with one unpaired electron and 70% of the atoms' spin on one O, it has 7 O at 2.16 to 2.40 Å, where Zr had 7 O at 2.04 to 2.28 Å.", "HSE06 often makes so wide a gap too narrow, by a few tenths of an eV or, in the widest, by over 2 eV, so levels may lie further from one edge or both than is given, and one just inside the true gap may be missed.", "The functionals r²SCAN, HSE06 and DD-RSH-CAM agree that this defect can turn positive (a donor level) or negative (an acceptor level), but not on its charges: in r²SCAN it is stable at a charge of +1, 0 and −1; in HSE06 and DD-RSH-CAM at +1 and −1. A level counts here however deep it is, and needn't dope the crystal. Further charges may be stable in DD-RSH-CAM. The one level that can be compared is (+1/−1): HSE06 and DD-RSH-CAM put it 14% and 22% of the way up their gaps, and differ by 8% of the gap. Levels that aren't settled in r²SCAN are left out of this comparison, and the functionals may differ more on those. These results aren't independent: each hybrid starts from r²SCAN's structures and spins and tries no other charge, and r²SCAN takes HSE06's band edges."]}, "run_times": {"this_property": ["Our DFT code, r²SCAN single point (12 atoms, 90 k-points): 17 s on 4 vCPUs (Intel Xeon Platinum 8488C).", "Our DFT code, HSE06 single point with band energies (12 atoms, 36 k-points, bands at 9 k-points): 2.0 min on 16 vCPUs (AMD EPYC).", "Our DFT code, r²SCAN single point with band energies (12 atoms, 128 k-points, bands at 4 k-points): 21 s on 4 vCPUs (Intel Xeon).", "Our DFT code, r²SCAN DFPT Γ-point phonons, permittivity and Born charges with their ground state (12 atoms, 90 k-points, further k-points of its own for the field's response): 1.8 min on 4 vCPUs (Intel Xeon 6975P-C).", "pydefect, finite-size charge corrections, 44 runs: 2 to 5 s each on 4 vCPUs, summing to 2.1 min.", "Its runs, timed or not, include those on the perfect crystal, and the semilocal search for the defect's structures."]}}